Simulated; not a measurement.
{"material": "amorphous Ta₅₈Pb₄₂ oxide", "family": "optical oxide films and glasses", "design": {"base": "Ta", "second": "Pb", "second_percent": 42, "third": null, "third_percent": 0, "fourth": null, "fourth_percent": 0}, "nominal_atomic_percent": {"O": 65.16, "Pb": 14.63, "Ta": 20.21}, "method": "One cell of this glass, which learned potentials quenched from the melt and DFT then relaxed. One cell's values scatter about the glass's. Springs kept the hot anions from pairing. So fast a quench leaves more disorder than a real glass has, and the composition may really crystallise or unmix. VASP then calculated the cells in r²SCAN+rVV10 at one k-point, without spin. A learned potential proposes how the ions follow a strain or a field, and directions in which it slides are pinned. That can leave one cell's modulus a fifth too high. The moduli are Voigt's averages, an upper bound. Neighbours are counted within 1.32 times the cation's usual distance to its three nearest anions, and their means are over the cations. The mean bond length averages each kind of bond's median. The formation energy is from the elements' crystals and molecules, with no correction. The electrons' responses are plain r²SCAN's. The spectrum is of independent electrons on a finer mesh, with the empty bands raised by HSE06's shift. Tauc's line is fitted where α is 30,000 to 200,000 per cm, and no gap is given where it ends well below the cells' lowest transitions. The index is at 633 nm, from ε∞ in a finite field, with that spectrum's dispersion.", "check_against_measurements": {"summary": "Against measurements on dense films and bulk glasses of oxides and oxynitrides, this method's mean error, and its root-mean-square error in a change, were: density 1% low and 5% (45 cases); Young's modulus 18% low and 21% (29 cases); index 1% high and 3% (34 cases); dielectric constant κ 3% low and 37% (76 cases); Tauc gap 13% low and 23% (31 cases, and 1 with no value). Over amorphous materials of all sorts, they were 1% high and 2% for 50 bond lengths, and 1% high and 13% for 53 coordination numbers. No formation energy or thermal conductivity was compared.", "properties": {"density": {"bar": "met", "least_change_taken_as_resolved": "12%"}, "Young's modulus": {"bar": "missed, with an error in a change of 21% (23% among films), against a bar of 11% and 64% for predicting no change", "least_change_taken_as_resolved": "26%"}, "refractive index": {"bar": "missed, with an error in a change of 4.1% among films, against a bar of 3.5% and 19% for predicting no change", "least_change_taken_as_resolved": "7%"}, "dielectric constant κ": {"bar": "missed, with an error in a change of 37% (45% among films), against a bar of 15% and 90% for predicting no change", "least_change_taken_as_resolved": "57%"}, "Tauc gap": {"bar": "missed, with an error in a change of 23%, against a bar of 9% and 39% for predicting no change", "least_change_taken_as_resolved": "26%"}, "mean bond length": {"bar": "missed, with an error in a change of 2.7% among films, against a bar of 2% and 22% for predicting no change", "least_change_taken_as_resolved": "4%"}, "mean coordination number": {"bar": "missed, with an error in a change of 13% (15% among films), against a bar of 10% and 69% for predicting no change", "least_change_taken_as_resolved": "17%"}}}, "atoms_in_the_cell": {"O": 65, "Pb": 15, "Ta": 20}, "density_g_per_cm3": 8.46, "youngs_modulus_gpa": 57.708, "mean_coordination": 5.943, "mean_bond_length_angstrom": 2.242, "formation_energy_ev_per_atom": -2.542, "static_dielectric_constant": 23.302, "refractive_index": 2.237, "tauc_gap_ev": 3.99, "bulk_modulus_gpa": 46.904, "shear_modulus_gpa": 22.282, "electronic_dielectric_constant": 4.751, "hse06_gap_between_levels_at_gamma_ev": 4.167, "failures": [], "structure_from_the_learned_potential": {"cubic_cell_side_angstrom": 11.723, "positions_angstrom": {"O": [[1.843, 8.315, 0.234], [2.153, 0.142, 4.473], [8.474, 2.688, 3.64], [11.598, 11.291, 6.202], [4.325, 3.644, 11.283], [2.449, 10.679, 1.907], [2.719, 1.825, 9.783], [7.121, 3.312, 1.598], [9.726, 11.22, 8.946], [7.592, 1.03, 0.81], [0.384, 5.842, 1.21], [8.113, 8.878, 8.865], [4.233, 6.516, 8.531], [8.36, 6.04, 1.322], [7.875, 4.245, 10.603], [5.667, 1.374, 3.209], [10.522, 2.009, 5.716], [7.34, 8.759, 3.886], [1.365, 5.699, 4.393], [8.026, 0.617, 4.793], [8.728, 1.72, 7.673], [10.336, 7.518, 9.875], [6.664, 2.307, 6.359], [9.45, 1.666, 10.661], [8.618, 4.15, 5.939], [1.946, 4.237, 8.512], [7.187, 5.233, 3.717], [11.716, 9.831, 1.795], [4.059, 9.292, 5.843], [2.221, 8.471, 7.972], [4.778, 7.373, 3.57], [2.721, 5.914, 11.018], [11.096, 7.641, 5.851], [0.527, 0.271, 0.39], [8.826, 9.748, 6.375], [4.944, 10.152, 3.495], [6.566, 9.106, 0.785], [10.976, 3.107, 8.679], [9.932, 9.885, 4.204], [0.315, 0.953, 9.234], [4.773, 3.88, 8.835], [3.224, 5.419, 2.014], [2.225, 7.534, 2.729], [0.751, 9.384, 4.579], [1.736, 1.655, 6.852], [6.729, 2.0, 9.811], [7.883, 11.109, 2.71], [5.239, 9.13, 8.278], [10.187, 4.869, 3.375], [4.214, 4.608, 4.297], [0.028, 9.845, 10.386], [5.618, 6.108, 10.966], [3.485, 6.744, 5.88], [11.006, 9.198, 7.909], [0.769, 3.412, 11.168], [0.919, 2.867, 4.473], [6.964, 11.266, 8.071], [4.849, 0.901, 11.378], [6.479, 10.341, 5.704], [6.336, 7.842, 6.318], [2.638, 10.911, 10.932], [9.565, 3.405, 1.038], [9.17, 9.889, 11.368], [11.61, 0.387, 3.418], [4.786, 1.301, 8.187]], "Pb": [[3.331, 3.472, 6.937], [2.078, 11.373, 8.619], [2.662, 1.068, 0.668], [6.954, 10.811, 11.104], [0.081, 3.626, 1.714], [11.332, 4.486, 5.425], [11.601, 7.371, 3.515], [8.45, 8.504, 1.72], [4.41, 8.999, 1.567], [0.231, 7.104, 8.123], [10.26, 11.676, 1.275], [4.708, 3.658, 2.122], [7.872, 6.45, 10.773], [6.415, 5.099, 5.748], [4.451, 0.11, 4.973]], "Ta": [[6.67, 1.357, 8.011], [2.032, 6.56, 0.978], [7.405, 1.286, 2.753], [4.267, 5.347, 10.056], [10.153, 1.294, 8.981], [4.616, 2.185, 10.079], [8.177, 2.793, 11.636], [6.944, 9.374, 7.482], [1.064, 10.674, 3.264], [3.149, 6.143, 4.031], [0.998, 2.914, 9.454], [10.83, 9.534, 6.006], [5.488, 8.721, 4.664], [8.488, 4.63, 2.559], [8.153, 10.396, 4.557], [9.96, 9.318, 9.69], [0.695, 1.231, 5.344], [1.176, 10.121, 0.087], [3.847, 7.985, 7.351], [8.674, 2.349, 5.692]]}}, "structure_relaxed_by_dft": {"cubic_cell_side_angstrom": 11.509, "positions_angstrom": {"O": [[1.713, 8.292, 0.207], [2.12, 0.302, 4.254], [8.384, 2.624, 3.637], [0.055, 11.014, 6.221], [3.962, 3.556, 11.159], [2.551, 10.423, 1.907], [2.589, 1.73, 9.608], [7.023, 3.052, 1.609], [9.556, 11.137, 8.548], [7.506, 0.884, 0.693], [0.091, 5.872, 1.139], [8.053, 8.749, 8.728], [4.283, 6.247, 8.258], [8.081, 5.877, 1.222], [7.462, 4.111, 10.456], [5.584, 1.146, 3.124], [10.141, 1.67, 6.26], [7.331, 8.486, 3.69], [1.192, 5.461, 4.291], [7.939, 0.537, 4.686], [8.231, 2.07, 7.742], [10.25, 7.604, 10.036], [6.382, 2.165, 6.148], [9.345, 1.786, 10.195], [8.431, 4.095, 5.808], [2.179, 4.24, 8.551], [6.953, 5.062, 3.566], [11.497, 9.788, 1.71], [4.048, 9.04, 5.648], [2.231, 8.245, 7.893], [4.731, 7.077, 3.348], [2.416, 5.913, 10.63], [10.974, 7.363, 5.86], [1.103, 0.567, 0.597], [8.769, 9.479, 6.256], [4.962, 9.87, 3.301], [6.548, 8.654, 0.636], [10.887, 3.294, 8.409], [9.924, 9.528, 4.142], [0.325, 1.045, 8.948], [4.807, 3.639, 8.797], [2.814, 5.197, 1.858], [2.128, 7.402, 2.654], [0.879, 9.17, 4.571], [1.767, 1.763, 6.599], [6.46, 1.734, 9.835], [8.044, 10.864, 2.555], [5.203, 8.895, 8.102], [9.94, 4.96, 3.4], [4.066, 4.45, 4.034], [11.446, 10.172, 10.422], [5.217, 5.97, 10.905], [3.379, 6.542, 5.705], [10.965, 8.993, 7.902], [0.667, 3.464, 11.029], [0.233, 2.825, 4.47], [6.834, 11.063, 7.822], [4.534, 0.862, 0.046], [6.456, 10.046, 5.497], [6.312, 7.582, 6.136], [2.825, 10.443, 10.346], [9.407, 3.325, 1.033], [8.887, 9.99, 11.126], [11.284, 0.315, 3.516], [4.524, 1.134, 8.135]], "Pb": [[3.397, 3.388, 6.792], [2.136, 11.199, 8.238], [3.009, 1.309, 1.645], [6.65, 10.533, 10.862], [0.147, 3.611, 1.785], [10.943, 4.599, 5.63], [11.243, 7.178, 3.393], [8.524, 8.341, 1.521], [4.358, 8.67, 1.389], [0.324, 6.894, 8.395], [10.222, 0.114, 0.894], [5.115, 4.65, 1.762], [7.463, 6.344, 10.51], [6.202, 5.01, 5.612], [4.43, 0.031, 4.916]], "Ta": [[6.393, 1.328, 7.938], [1.778, 6.502, 0.852], [7.318, 1.233, 2.654], [3.981, 5.147, 9.806], [10.032, 1.41, 8.393], [4.392, 2.032, 10.105], [8.05, 2.628, 11.31], [6.914, 9.149, 7.293], [1.012, 10.424, 3.193], [2.942, 5.951, 3.889], [1.003, 2.938, 9.352], [10.777, 9.237, 5.977], [5.469, 8.441, 4.439], [8.378, 4.5, 2.483], [8.149, 10.114, 4.381], [9.861, 9.357, 9.568], [0.567, 1.174, 5.242], [1.478, 10.222, 0.038], [3.824, 7.781, 7.179], [8.349, 2.265, 5.675]]}}, "run_times": ["melt and quench on the learned potential PET-MAD-S 1.6, 6 runs (98 to 100 atoms): 4,216 to 4,861 s each on 4 vCPUs (Intel Xeon).", "r²SCAN+rVV10 relaxation in VASP, 6 runs (98 to 100 atoms): 735 to 2,978 s each on 16 vCPUs (AMD EPYC, Intel Xeon).", "r²SCAN response to a field in VASP, 4 runs (98 to 100 atoms): 1,549 to 3,032 s each on 16 vCPUs (AMD EPYC, Intel Xeon).", "r²SCAN response to a field in VASP (again, by damped steps, as the Born charges had missed their sum rule), 3 runs (98 to 100 atoms): 2,818 to 3,633 s each on 16 vCPUs (AMD EPYC, Intel Xeon).", "r²SCAN+rVV10 force constants in VASP, 4 runs (98 to 100 atoms): 520 to 1,569 s each on 16 vCPUs (AMD EPYC, Intel Xeon).", "r²SCAN+rVV10 elastic constants in VASP, 6 runs (98 to 100 atoms): 946 to 1,973 s each on 16 vCPUs (AMD EPYC, Intel Xeon).", "HSE06 levels in VASP, 4 runs (98 to 100 atoms): 266 to 353 s each on 16 vCPUs (AMD EPYC, Intel Xeon).", "r²SCAN optical spectrum in VASP, 4 runs (98 to 100 atoms): 667 to 1,226 s each on 16 vCPUs (AMD EPYC, Intel Xeon).", "r²SCAN response to a field in VASP (again, by damped steps, as the Born charges had missed their sum rule), with no result: 3,045 s on 16 vCPUs (Intel Xeon)."]}